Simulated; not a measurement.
{"formula": "Ti2Rh3", "space_group": "I4/mmm", "property": "Bader charges", "method": {"name": "r²SCAN, with Bader's analysis of the density", "program": "our DFT code", "known_error": "In our tests on over 100 crystals, our DFT code's and VASP's mean charges of an element differed by 0.01 e in the median, and by about 0.3 e at most, in perchlorates, where our DFT code's match a calculation with all the electrons."}, "notes": ["Sites are numbered by element in the order of the structure's list, and are given only where an element's atoms differ by 0.05 e or more.", "A Bader charge is not an oxidation state: in a salt it's usually smaller, and in an alloy it also counts how the atoms share the space.", "Our own script averages the atoms' charges, and gives any maximum of the density on a bond between two like atoms of a non-metal or metalloid to those atoms.", "Electrons between the atoms, as in an electride, count as an atom's unless the density has a maximum there."], "structure": {"cell": {"a": 3.114, "c": 15.12}, "sites": [["Ti", "4e", 0, 0, 0.3931], ["Rh", "2a", 0, 0, 0], ["Rh", "4e", 0, 0, 0.1876]], "relaxed_in": "r²SCAN", "starting_structure": "a calculated one from the Alexandria database"}, "values": {"mean_charges_e": {"Ti": 1.51, "Rh": -1.01}, "charges_of_unlike_sites_e": {"Rh1": -1.21, "Rh2": -0.91}, "mean_basin_volumes_Å3": {"Ti": 9.0, "Rh": 18.4}}, "ground_state": {"method": "r²SCAN", "program": "our DFT code", "energy_above_hull_meV_per_atom": 81, "magnetic_order": "none"}, "run_times": {"this_property": ["Our DFT code, r²SCAN single point with Bader charges (5 atoms, 1,152 k-points): 12 s on 4 vCPUs (AMD EPYC)."]}}